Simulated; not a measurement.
{"step": "Rh(CH3C(CH2)CH3)F5* → RhF5* + CH3C(CH2)CH3*", "face": "RhAl(110)", "about": "Part of a network of reactions for the thermal atomic layer deposition of RhAl on itself. The slab was cut from the crystal at rev-vdW-DF2's lattice (a = 2.990 Å), and is 6.4 Å thick, with its lowest 50% of atoms held and Al and Rh outermost. In rev-vdW-DF2 it had the lowest surface energy of 8 endings of 5 low-index faces that aren't polar, each in its smallest cell, at chemical potentials midway between those of the film's equilibria with its two neighbouring solids. In rev-vdW-DF2's tests of this slab with Cl, CO and an adatom, a finer k-mesh than the energies' moved an energy of adsorption by up to 0.04 eV (2.3%), a wider cell (where the site was the same) by 0.009 eV (0.5%), and more held layers by 0.06 eV (3.7%), where the percentages are of those energies' mean size.", "method": "Plane-wave PAW DFT in our DFT code. rev-vdW-DF2 made the structures and vibrations, from starts that learned potentials proposed, and r²SCAN+rVV10, optB88-vdW and RPBE are single points on those structures. optB88-vdW is close kin to rev-vdW-DF2, so their agreement shows little, and RPBE has no dispersion, so it binds large fragments too weakly. A star marks what is adsorbed. Each fragment is alone in its cell on a clean face, where a film that grows is crowded and rough. Energies are electronic, with no zero-point energy unless they say so. The slab is Al56Rh56, with its lowest 56 atoms held, in a cell of 1.77 nm² by 27.5 Å, with a dipole correction. Its k-mesh is 2×2 shifted for structures and 2×2 shifted for energies, which are extrapolated from a Gaussian smearing of 0.2 eV. Each energy had a search for lower electronic states. rev-vdW-DF2's also tested for a magnet, and the other methods have spin only where it found one. Wavenumbers are with the slab held still, so by the reduced mass the stretch of a bond to one of its atoms is too low, by up to about half where that atom is much the lighter. Reactants and products are each at their lowest found, and apart, from runs that aren't among those timed here. Atoms count as bonded within 1.22 times the sum of their covalent radii plus 0.1 Å, and hollows of different stacking aren't told apart.", "search": "The learned potential PET-MAD began 64 scans, and refined the lowest. Another learned potential climbed from 32 copies of the lowest tops. DFT tried 4 of the lowest paths, and a lower one may exist. Moves between sites and conformers are taken to be faster than the step. One calculator jumped between all these structures, which is the likely cause of any warning on its trajectory's energy.", "known_errors": ["Against 15 barriers of small molecules on Ru, Rh, Ir and NiAl, derived from measurements (three are those of functionals that match molecular beams, one of them RPBE), the mean absolute error was 0.41 eV (46% of the mean size) in rev-vdW-DF2, 0.50 (55%) in r²SCAN+rVV10, 0.35 (39%) in optB88-vdW and 0.16 (18%) in RPBE. On average rev-vdW-DF2 put the 7 from the gas 0.56 eV (77%) too low, the 5 splittings on the surface 0.29 eV (31%) too low and the 3 recombinations 0.28 eV (22%) too high. In rev-vdW-DF2, 29 differences between them of over 0.2 eV (0.87 on average) were 58% off, and 86% had the right sign. So rev-vdW-DF2 missed our pass mark (0.2 eV and 25%, with differences under 50% off and 85% right in sign). RPBE met it. Trends between faces are barely tested. No measured case had a halogen, a precursor or a large ligand, or was on Mo or a silicide.", "In all 26 whole reactions that were checked against tabulated enthalpies (of metal halides, carbonyls and RuO₄), all four methods put the way from the gaseous precursor to the film too far uphill, by a mean 1.6 to 1.9 eV a molecule (47% to 57% of the mean size). Their spread doesn't show this error, and how it's shared among the steps is unknown.", "A random 162 steps were searched again on PET-MAD alone, about three times as hard and from another seed. In rev-vdW-DF2 its top was over 0.1 eV lower (about 14% of a typical barrier) in 24, and that much higher in 11. Only 10 of the lower ones were converged saddles that lead to the products, and those were at most 0.5 eV lower.", "As a test of the program alone, VASP made r²SCAN+rVV10 single points on the same structures for 1099 steps of smaller fragments without spin. Its barriers differed from our DFT code's by a mean 0.004 eV (0.6% of their mean size), and by at most 0.03."], "outcome": "On the lowest proposed path DFT couldn't converge this step's saddle, so the barrier is only an estimate, which may be too high or too low. The top is no stationary point: DFT relaxed it with its reacting coordinates held where PET-MAD's path was highest, and with springs on any other bond within the adsorbate that was about to part. Its distances from the slab were held too, as a first relaxation slid away from that point or was otherwise unsound. ", "reaction_energy_eV": {"rev-vdW-DF2": -0.9, "r²SCAN+rVV10": -1.06, "optB88-vdW": -0.87, "RPBE": -0.62, "range": "0.44 eV, 51% of their mean size (0.19 eV without RPBE)", "signs": "agree"}, "in_rev-vdW-DF2": {"apart": {"Rh(CH3C(CH2)CH3)F5*": "F to 1 Al (×3)", "RhF5*": "Rh to 1 Rh; F to 1 Al (×4)", "CH3C(CH2)CH3*": "C to 1 Rh (×2)"}, "at_the_top": {"bonds_to_the_slab_Å": {"Rh1–Rh(s)": [2.73], "F16–Al(s)": [1.77], "F17–Al(s)": [1.77], "F18–Al(s)": [1.77]}, "own_bonds_Å": {"Rh1–C2": 2.27, "C2–C5": 1.39, "C5–C6": 1.49, "C5–C10": 1.49, "Rh1–F14": 1.92, "Rh1–F15": 1.91, "Rh1–F16": 2.15, "Rh1–F17": 2.27, "Rh1–F18": 2.29}, "bader_charge_e": -2.08, "bader_charges_e": {"Rh1": 1.21, "C2": -0.08, "C5": 0.03, "C6": 0.02, "C10": 0.02, "F14": -0.56, "F15": -0.58, "F16": -0.83, "F17": -0.84, "F18": -0.82}, "work_function_eV": {"clean": 5.02, "with_it": 4.72}, "d_band_centre_of_the_bonded_atoms_when_clean_eV": -1.62, "moment_of_the_cell_μB": 0.43, "largest_move_of_a_slab_atom_Å": 0.13, "wavenumbers_cm-1": "45i 39 46 51 57 76 80 83 101 129 131 138 156 166 183 193 201 222 258 267 314 396 434 451 455 458 463 532 558 781 811 913 924 934 995 1030 1049 1286 1332 1341 1345 1402 1415 1428 1447 1504 2928 2935 2975 2982 3018 3043 3051 3114"}}, "notes": ["Whatever has over nine atoms other than H is in a wider cell than the rest. Each energy is taken against its own cell's clean slab."], "run_times": ["a search for a fragment's poses with the learned potential PET-MAD (130 atoms): 1,007 s on 16 vCPUs (Intel Xeon).", "a search for a step's saddles with the learned potential PET-MAD (130 atoms): 4,604 s on 16 vCPUs (Intel Xeon).", "rev-vdW-DF2 search for a saddle and its ends in our DFT code, with the learned potential PET-MAD choosing the steps (130 atoms): 10,705 s on 16 vCPUs (AMD EPYC).", "rev-vdW-DF2 relaxation of a slab in our DFT code (112 atoms): 67 s on 16 vCPUs (AMD EPYC).", "rev-vdW-DF2 single point on a slab in our DFT code, with a search for lower electronic states, 3 runs (112 to 130 atoms): 45 to 1,100 s each on 16 vCPUs (AMD EPYC, Intel Xeon).", "r²SCAN+rVV10 single point on a slab in our DFT code, with a search for lower electronic states, 2 runs (112 to 130 atoms): 139 to 1,370 s each on 16 vCPUs (AMD EPYC, Intel Xeon).", "optB88-vdW single point on a slab in our DFT code, with a search for lower electronic states, 2 runs (112 to 130 atoms): 38 to 1,930 s each on 16 vCPUs (AMD EPYC, Intel Xeon).", "RPBE single point on a slab in our DFT code, with a search for lower electronic states, 2 runs (112 to 130 atoms): 48 to 631 s each on 16 vCPUs (AMD EPYC, Intel Xeon).", "searches for saddles and their ends with a learned potential, and not DFT (130 atoms): 33 s on one shared H100.", "rev-vdW-DF2 relaxation of a held top in our DFT code, with the learned potential PET-MAD choosing the steps (130 atoms): 520 s on 16 vCPUs (AMD EPYC).", "rev-vdW-DF2 force constants of an adsorbate by finite differences in our DFT code, 3 runs (130 atoms): 1,489 to 2,722 s each on 16 vCPUs (AMD EPYC, Intel Xeon)."]}